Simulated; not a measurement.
{"formula": "BaLuF5", "space_group": "C2/c", "property": "spin–orbit splittings at the band edges", "method": {"name": "r²SCAN with spin–orbit coupling", "program": "dft", "known_error": "In our tests on 11 semiconductors with no atom heavier than tellurium, r²SCAN's split-off energies were typically 5% under the measured ones (in Carrier and Wei, arXiv:cond-mat/0403409), while its gaps are usually too narrow, and its spin splittings have had only one test against measurement (Sakano et al., arXiv:1205.3005)."}, "notes": ["The bands, and so the gap, were made self-consistent with spin–orbit coupling, with no atom moved.", "The crystal has an inversion, which with time reversal keeps every level twofold, so no band's spins are split.", "r²SCAN puts lutetium's filled 4f level too high, so it may form the valence top here or mix into it, where a real crystal's doesn't.", "Coordinates of k are in the reciprocal axes of the conventional cell.", "The remaining notes are on the crystal's structure and ground state.", "r²SCAN puts Lu's filled 4f levels above fluorine's 2p band, so a fluoride's gap can be too narrow in r²SCAN. In our tests two Lu fluorides' gaps lay 1.2 to 1.3 eV under those with Y in place of Lu, against 0.2 to 0.3 in HSE06.", "The gap of a halide in r²SCAN is typically 25 to 35% too narrow, by our tests."], "structure": {"cell": {"a": 4.401, "b": 15.986, "c": 5.796, "beta": 92.53}, "sites": [["Ba", "4e", 0, 0.1713, 0.25], ["Lu", "4e", 0, 0.4267, 0.25], ["F", "4e", 0, 0.8832, 0.25], ["F", "8f", 0.0114, 0.3179, 0.013], ["F", "8f", 0.2268, 0.4673, 0.5906]], "relaxed_in": "r²SCAN", "starting_structure": "a guess, made by putting other elements into another crystal's structure, and relaxing or resizing it with learned potentials"}, "values": {"r²SCAN_gap_without_the_coupling_eV": 7.71, "r²SCAN_gap_with_the_coupling_eV": 7.14, "valence_top_at": "near k = (0.39, 0.83, −0.17)", "conduction_bottom_at": "Γ", "valence_spin_splitting_meV": 0, "valence_spin_splitting_coefficient_α_eV_Å": 0, "conduction_spin_splitting_meV": 0, "conduction_spin_splitting_coefficient_α_eV_Å": 0}, "ground_state": {"method": "r²SCAN", "program": "dft", "energy_above_hull_meV_per_atom": 0, "magnetic_order": "none"}, "notes_on_the_results": {"notes": ["Without the coupling, neither edge is a threefold level that lies clear of the other bands, so no split-off energy is given."]}, "run_times": {"this_property": ["r²SCAN+SOC single point with band energies (14 atoms, 48 k-points, with a search for the band edges over many further k-points): 9 s on 16 vCPUs (AMD EPYC)."]}}